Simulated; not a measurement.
{"formula": "C38H32O4Si4", "space_group": "P-1", "property": "band gap", "method": {"name": "HSE06, without phonons or spin–orbit coupling, but for the values that name the coupling", "program": "dft", "known_error": ""}, "notes": ["HSE06's band edges were sought on its k-mesh, at points where the ground state's bands lie at or near their edges, and where its own levels pointed to a narrower gap. So a place that symmetry doesn't fix is usually taken from those bands, and is only rough.", "Coordinates of k are in the reciprocal axes of the conventional cell."], "values": {"band_gap_eV": 3.54, "gap_type": "indirect", "valence_top_at": "zone-boundary point k = (0.5, 0.5, 0)", "conduction_bottom_at": "zone-boundary point k = (0, 0, 0.5)", "least_direct_gap_eV": 3.71, "least_direct_gap_at": "near k = (0.1, −0.03, 0.51)", "band_gap_with_spin_orbit_eV": 3.54}, "structure": {"cell": {"a": 8.569, "b": 8.6, "c": 10.785, "alpha": 89.5, "beta": 81.22, "gamma": 78.24}, "sites": [["H", "2i", -0.0094, 0.5188, 0.296], ["H", "2i", 0.0253, 0.6945, 0.8936], ["H", "2i", 0.2074, 0.3441, 0.0255], ["H", "2i", 0.2445, 0.5843, 0.1919], ["H", "2i", 0.258, 0.4936, 0.5093], ["H", "2i", 0.2557, 0.0763, 0.4135], ["H", "2i", 0.2776, 0.7765, 0.8101], ["H", "2i", 0.2784, 0.5647, 0.6576], ["H", "2i", 0.2898, 0.9897, 0.1647], ["H", "2i", 0.3756, 0.6382, 0.5203], ["H", "2i", 0.3919, 0.164, 0.5819], ["H", "2i", 0.413, 0.9211, 0.9445], ["H", "2i", 0.4302, 0.7216, 0.3009], ["H", "2i", 0.4749, 0.3706, 0.9197], ["H", "2i", 0.5039, 0.3985, 0.1994], ["H", "2i", 0.5091, 0.1432, 0.3101], ["Si", "2i", 0.0382, 0.0947, 0.6866], ["Si", "2i", 0.0869, 0.7601, 0.5584], ["C", "2i", 0.0108, 0.7978, 0.0779], ["C", "2i", 0.0823, 0.7577, 0.9545], ["C", "2i", 0.0859, 0.882, 0.1551], ["C", "2i", 0.1035, 0.4354, 0.2994], ["C", "2i", 0.1034, 0.293, 0.3632], ["C", "2i", 0.1461, 0.2369, 0.864], ["C", "2i", 0.1972, 0.1872, 0.7372], ["C", "2i", 0.2263, 0.8028, 0.9075], ["C", "2i", 0.231, 0.9245, 0.1067], ["C", "2i", 0.2469, 0.473, 0.2405], ["C", "2i", 0.2452, 0.3057, 0.9282], ["C", "2i", 0.2519, 0.1887, 0.3657], ["C", "2i", 0.2653, 0.5996, 0.5613], ["C", "2i", 0.3011, 0.8857, 0.9827], ["C", "2i", 0.3498, 0.2027, 0.679], ["C", "2i", 0.3926, 0.3684, 0.2448], ["C", "2i", 0.3955, 0.2257, 0.3072], ["C", "2i", 0.3966, 0.3208, 0.8681], ["C", "2i", 0.4503, 0.2682, 0.7443], ["O", "2i", 0.0667, 0.8094, 0.4142], ["O", "2i", 0.1161, 0.9161, 0.6307]], "relaxed_in": "r²SCAN+rVV10", "starting_structure": "a measured one from the Crystallography Open Database"}, "ground_state": {"method": "r²SCAN+rVV10", "program": "dft", "energy_above_hull_meV_per_atom": 150, "band_gap_eV": 2.89, "magnetic_order": "none"}, "notes_on_the_results": {"notes": ["Spin–orbit coupling doesn't change the gap in r²SCAN on this structure, and so is taken not to change HSE06's."]}, "run_times": {"this_property": ["HSE06 single point with band energies (78 atoms, 12 k-points, bands at 7 k-points): 34 s on 32 vCPUs (AMD EPYC).", "r²SCAN single point, 2 runs (78 atoms): 11 s (18 k-points) and 20 s (60 k-points) on 16 vCPUs (AMD EPYC).", "r²SCAN single point with band energies, 3 runs (78 atoms, 18 k-points): from 24 s (bands at 15 k-points) to 65 s (bands at 96 k-points) on 16 vCPUs, summing to 2.0 min.", "r²SCAN+SOC single point with band energies (78 atoms, 18 k-points, with a search for the band edges over many further k-points): 31 s on 16 vCPUs (AMD EPYC).", "Together these used 66 vCPU-minutes.", "Of these, the runs added for a study of the band edges with spin–orbit coupling (methods run: r²SCAN, r²SCAN+SOC) used 48 vCPU-minutes.", "A calculation may also rest on runs that weren't added for it."]}}